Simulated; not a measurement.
{"formula": "Cu2ZnSiS4", "space_group": "I-42m", "property": "point defect", "of": {"defect": "Cu on Zn's site"}, "method": {"name": "HSE06 supercell at one k-point, with the atoms held where r²SCAN left them after a search in PBEsol, and corrected for its size", "program": "VASP 6.6.1, with our DFT code for the band gap and the permittivities, and pydefect 0.10.1 for the correction"}, "notes": ["Charges from +1 to −3 were calculated, in a supercell of 48 atoms whose images lie 9.8 Å apart. There, at one mean-value k-point, away from Γ, VASP relaxed 17 defect structures with PBEsol, and then, with r²SCAN, the best at each charge that the defect held. A relaxation stops, often at its first step in the second functional, once it is predicted to gain under 4 meV more in the first or 8 meV in the second, and that gain is counted. One that runs out of steps may have up to 50 meV left. The size correction (after Kumagai and Oba) uses a static permittivity of 8.4 to 9.4 by axis.", "VASP then ran HSE06 on four of the defect's structures and on the perfect cell, with the atoms held. Those are the states that were stable in r²SCAN or might become so, with any other spin that lay lowest in PBEsol but that neither of the two could hold, and the hybrid hasn't tested any other charge. The valence-band top is the perfect cell's highest level, moved by r²SCAN's step from its k-point to the true top, and the gap of 2.5 eV is HSE06's by our DFT code.", "Where Cu has a partly filled d or f shell, its levels are less sure, since its structures and spins come from semilocal functionals, and a hybrid too can misplace such a shell.", "Only the nearest neighbours are listed, so longer bonds may be left out.", "The remaining notes are on the crystal's structure and ground state.", "r²SCAN puts Cu's and Ag's filled d levels too high, so such a compound's gap is typically 0.6 to 1.1 eV too narrow, and can close."], "caution": "Some of these results are doubtful; see the notes after them.", "values": {"host_band_gap_eV": 2.54, "stable_charges": [0, -1], "transition_levels": [{"charges": "0/-1", "above_valence_band_eV": 0.35, "below_conduction_band_eV": 2.19}]}, "structure": {"cell": {"a": 5.225, "c": 10.486}, "sites": [["Cu", "4d", 0, 0.5, 0.25], ["Zn", "2a", 0, 0, 0], ["Si", "2b", 0, 0, 0.5], ["S", "8i", 0.2333, 0.2333, 0.3772]], "relaxed_in": "r²SCAN", "starting_structure": "a calculated one from the Alexandria database"}, "ground_state": {"method": "r²SCAN", "program": "our DFT code", "energy_above_hull_meV_per_atom": 0, "magnetic_order": "none"}, "notes_on_the_results": {"notes": ["As the Fermi level rises through the gap, the defect's charge goes from 0 to −1. (0/−1) lies 0.35 eV above the valence-band top and 2.19 eV below the conduction-band bottom. No positive state was found to be stable in the gap (though the crossing (+1/0) lies only 0.21 eV inside the valence band).", "Counting from the valence-band top, the study from r²SCAN's energies, in the same gap, has (0/−1) at 0.80 eV.", "At a charge of −1, it has 4 S at 2.31 Å, where Zn had 4 S at 2.35 Å. At a charge of 0, with one unpaired electron and 34% of the atoms' spin on one Cu, it has 4 S at 2.31 to 2.33 Å, where Zn had 4 S at 2.35 Å.", "HSE06 often makes so wide a gap too narrow, by a few tenths of an eV or, in the widest, by over 2 eV, so levels may lie further from one edge or both than is given, and one just inside the true gap may be missed.", "Another form of this crystal is 4 meV per atom lower, so this one may be unstable to a distortion that this supercell can't hold."], "on_the_method": {"known_error": "This sort of defect wasn't checked systematically, but donors' levels deeper than 0.1 eV were 0.3 eV from measured ones on average, and anion vacancies' 0.5 eV."}}, "run_times": {"this_property": ["Our DFT code, r²SCAN single point (8 atoms, 75 k-points): 6 s on 4 vCPUs (AMD EPYC).", "Our DFT code, HSE06 single point with band energies (8 atoms, 75 k-points, bands at 3 k-points): 46 s on 16 vCPUs (AMD EPYC).", "Our DFT code, r²SCAN single point with band energies (8 atoms, 147 k-points, bands at 4 k-points): 6 s on 4 vCPUs (AMD EPYC).", "Our DFT code, r²SCAN DFPT Γ-point phonons, permittivity and Born charges with their ground state (8 atoms, 5×5×5 k-mesh, further k-points of its own for the field's response): 24 s on 16 vCPUs (AMD EPYC).", "pydefect, finite-size charge corrections, 23 runs: 2 to 3 s each on 4 vCPUs, summing to 48 s.", "Its runs, timed or not, include those on the perfect crystal, and the semilocal search for the defect's structures."]}}